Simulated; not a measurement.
{"formula": "MgZnGe2O6", "space_group": "C2/c", "property": "phonon spectrum", "method": {"name": "harmonic phonons by finite displacements in r²SCAN", "program": "The DFT code for the forces and phonopy 4.13 for the interpolation, with our own scripts for the force constants and sums", "known_error": "In our tests of r²SCAN on insulators without moments, the highest optical frequency at Γ, without any longitudinal shift, was typically 1.3% from the measured one (91 crystals) and the entropy at 298 K 1.2% (62), with nine in ten within about 6 and 4%, but one soft polar mode was 30% too low."}, "notes": ["The force constants are from frozen waves at 6 distinct wavevectors, on a superlattice that is at least 10 Å across.", "The LO–TO splitting is from Born charges and ε∞ found by perturbation theory with r²SCAN.", "The optical frequencies at Γ are without the shift of the longitudinal modes.", "The sums over the modes are given whether or not the crystal survives to each temperature, and leave out anharmonicity and thermal expansion.", "An instability between the calculated wavevectors could be missed, as could a weak one to a uniform strain.", "The Debye temperature is that of a Debye spectrum with the same mean frequency, and can lie far from the usual one, which rests on the sound waves.", "The dispersion's lines are in the reciprocal axes of the conventional cell, and run from Γ up to the wave that doubles the primitive cell. A point with * is interpolated, which is least sure for the lowest branches, and can make a real mode imaginary. At ζ = 0 the longitudinal modes have their shift for that direction.", "Wavevectors q are in the reciprocal axes of the conventional cell.", "The remaining notes are on the crystal's structure and ground state.", "The gap in r²SCAN is typically 20 to 30% too narrow, by our tests."], "structure": {"cell": {"a": 9.701, "b": 9.017, "c": 5.175, "beta": 102.51}, "sites": [["Mg", "4e", 0, 0.0931, 0.25], ["Zn", "4e", 0, 0.7343, 0.25], ["Ge", "8f", 0.1998, 0.4067, 0.2802], ["O", "8f", 0.1164, 0.0873, 0.6323], ["O", "8f", 0.1168, 0.2551, 0.1152], ["O", "8f", 0.1401, 0.4327, 0.5823]], "relaxed_in": "r²SCAN", "starting_structure": "a calculated one from the Alexandria database"}, "values": {"has_imaginary_modes": false, "highest_frequency_cm-1": 890, "optical_frequencies_at_gamma_cm-1": [97, 107, 126, 126, 128, 153, 166, 177, 181, 184, 191, 204, 217, 231, 242, 252, 256, 274, 276, 278, 283, 304, 316, 317, 324, 335, 344, 348, 372, 373, 377, 395, 400, 419, 421, 421, 441, 449, 456, 473, 479, 535, 556, 574, 582, 713, 714, 724, 725, 745, 786, 794, 797, 826, 832, 835, 842], "highest_longitudinal_frequency_at_gamma_cm-1": 879, "frequencies_at_zone_boundary_cm-1": {"q = (1/2, 1/2, 0)": [65, 76, 77, 91, 118, 127, 136, 143, 152, 152, 155, 186, 192, 203, 207, 220, 221, 235, 239, 254, 280, 284, 285, 287, 307, 317, 320, 325, 330, 338, 358, 363, 381, 394, 398, 405, 406, 422, 441, 445, 460, 469, 469, 482, 540, 561, 571, 592, 713, 714, 731, 734, 777, 786, 801, 807, 821, 828, 835, 879], "q = (1, 0, 0)": [81, 89, 94, 98, 104, 123, 139, 141, 151, 152, 170, 183, 199, 203, 209, 217, 217, 222, 232, 242, 271, 278, 282, 298, 305, 313, 326, 335, 339, 347, 358, 372, 372, 389, 395, 398, 403, 428, 437, 451, 455, 458, 478, 487, 532, 562, 562, 600, 712, 714, 741, 752, 768, 771, 803, 809, 820, 821, 825, 890], "q = (0, 0, 1/2)": [85, 85, 111, 111, 130, 130, 144, 144, 151, 151, 168, 168, 198, 198, 221, 221, 231, 231, 247, 247, 256, 256, 269, 269, 305, 305, 314, 314, 333, 333, 359, 359, 369, 369, 400, 400, 419, 419, 432, 432, 472, 472, 509, 509, 565, 565, 576, 576, 719, 719, 738, 738, 786, 786, 799, 799, 825, 825, 849, 849], "q = (1/2, 1/2, 1/2)": [92, 99, 114, 121, 131, 135, 135, 148, 152, 154, 170, 178, 186, 191, 206, 225, 226, 235, 237, 255, 256, 265, 269, 284, 298, 315, 321, 324, 333, 338, 350, 355, 359, 366, 382, 397, 412, 419, 454, 456, 462, 464, 484, 510, 556, 565, 579, 592, 716, 720, 738, 754, 771, 775, 798, 803, 825, 832, 837, 857], "q = (1, 0, 1/2)": [98, 98, 122, 122, 129, 129, 144, 144, 160, 160, 169, 169, 188, 188, 215, 215, 220, 220, 238, 238, 274, 274, 289, 289, 304, 304, 324, 324, 335, 335, 357, 357, 367, 367, 377, 377, 426, 426, 440, 440, 459, 459, 498, 498, 556, 556, 592, 592, 718, 718, 740, 740, 776, 776, 803, 803, 830, 830, 845, 845]}, "dispersion_cm-1": {"(ζ, 0, 0)": {"ζ = 0": [0, 0, 0, 97, 107, 126, 128, 138, 153, 166, 177, 181, 184, 191, 216, 217, 232, 242, 252, 271, 274, 276, 278, 304, 305, 316, 317, 324, 335, 344, 368, 372, 373, 377, 395, 403, 419, 421, 426, 441, 456, 462, 473, 479, 553, 556, 574, 582, 713, 714, 724, 725, 786, 793, 797, 819, 826, 835, 842, 865], "ζ = 1/2*": [52, 60, 91, 99, 114, 125, 130, 143, 146, 156, 158, 182, 184, 209, 209, 217, 226, 231, 238, 260, 268, 282, 298, 300, 309, 312, 320, 327, 337, 339, 359, 362, 383, 387, 396, 401, 408, 426, 427, 448, 452, 464, 469, 486, 544, 560, 566, 593, 713, 714, 731, 736, 781, 781, 804, 813, 823, 825, 833, 881], "ζ = 1": [81, 89, 94, 98, 104, 123, 139, 141, 151, 152, 170, 183, 199, 203, 209, 217, 217, 222, 232, 242, 271, 278, 282, 298, 305, 313, 326, 335, 339, 347, 358, 372, 372, 389, 395, 398, 403, 428, 437, 451, 455, 458, 478, 487, 532, 562, 562, 600, 712, 714, 741, 752, 768, 771, 803, 809, 820, 821, 825, 890]}, "(0, ζ, 0)": {"ζ = 0": [0, 0, 0, 97, 107, 126, 126, 128, 166, 172, 177, 181, 184, 192, 204, 217, 231, 242, 254, 256, 274, 276, 278, 283, 304, 316, 317, 324, 335, 344, 348, 373, 377, 395, 400, 403, 421, 421, 441, 449, 456, 469, 479, 507, 535, 556, 574, 593, 713, 714, 724, 745, 760, 786, 793, 804, 826, 832, 835, 875], "ζ = 1/2*": [49, 75, 96, 99, 107, 118, 124, 134, 150, 156, 179, 187, 191, 199, 207, 218, 219, 236, 239, 249, 267, 279, 294, 302, 302, 309, 317, 326, 331, 348, 357, 362, 374, 396, 397, 399, 414, 424, 443, 448, 454, 470, 480, 491, 532, 561, 570, 597, 713, 715, 731, 750, 756, 790, 795, 805, 821, 830, 831, 883], "ζ = 1": [81, 89, 94, 98, 104, 123, 139, 141, 151, 152, 170, 183, 199, 203, 209, 217, 217, 222, 232, 242, 271, 278, 282, 298, 305, 313, 326, 335, 339, 347, 358, 372, 372, 389, 395, 398, 403, 428, 437, 451, 455, 458, 478, 487, 532, 562, 562, 600, 712, 714, 741, 752, 768, 771, 803, 809, 820, 821, 825, 890]}, "(0, 0, ζ)": {"ζ = 0": [0, 0, 0, 97, 107, 126, 127, 128, 153, 166, 177, 181, 184, 191, 206, 217, 233, 242, 252, 256, 274, 276, 278, 290, 304, 316, 317, 324, 335, 344, 348, 372, 373, 377, 395, 411, 419, 421, 440, 441, 456, 473, 479, 490, 556, 571, 574, 582, 713, 724, 725, 737, 786, 793, 794, 797, 826, 835, 842, 862], "ζ = 1/4*": [51, 60, 100, 106, 120, 131, 132, 133, 148, 161, 169, 170, 189, 198, 198, 209, 232, 235, 253, 257, 263, 271, 276, 287, 291, 299, 321, 338, 338, 354, 358, 358, 366, 382, 388, 389, 405, 429, 429, 450, 467, 471, 492, 503, 558, 570, 573, 581, 717, 721, 731, 738, 784, 791, 795, 799, 824, 833, 842, 858], "ζ = 1/2": [85, 85, 111, 111, 130, 130, 144, 144, 151, 151, 168, 168, 198, 198, 221, 221, 231, 231, 247, 247, 256, 256, 269, 269, 305, 305, 314, 314, 333, 333, 359, 359, 369, 369, 400, 400, 419, 419, 432, 432, 472, 472, 509, 509, 565, 565, 576, 576, 719, 719, 738, 738, 786, 786, 799, 799, 825, 825, 849, 849]}}, "density_of_states": {"bin_width_cm-1": 50, "percent_of_modes": [0, 4, 10, 9, 9, 9, 9, 9, 7, 6, 2, 6, 0, 0, 6, 5, 7, 2]}, "mean_frequency_cm-1": 399, "mean_frequency_by_element_cm-1": {"Mg": 328, "Zn": 167, "Ge": 299, "O": 483}, "debye_temperature_of_the_mean_frequency_K": 765, "widest_gap_cm-1": 112, "branch_groups": [{"branches": 44, "range_cm-1": [0, 513], "kinetic_energy_percent": {"O": 51, "Ge": 23, "Zn": 14, "Mg": 13}}, {"branches": 4, "range_cm-1": [532, 600], "kinetic_energy_percent": {"O": 80, "Ge": 18}}, {"branches": 12, "range_cm-1": [712, 890], "kinetic_energy_percent": {"O": 88, "Ge": 11}}], "zero_point_energy_meV_per_atom": 74.2, "vibrational_free_energy_meV_per_atom": {"50 K": 74, "100 K": 73, "200 K": 65, "298 K": 51, "600 K": -29, "1000 K": -188}, "vibrational_entropy_J_per_K_mol_atoms": {"50 K": 0.9, "100 K": 3.9, "200 K": 11.1, "298 K": 17.5, "600 K": 32.0, "1000 K": 44.0}, "isochoric_heat_capacity_J_per_K_mol_atoms": {"50 K": 2.2, "100 K": 6.9, "200 K": 14.1, "298 K": 18.1, "600 K": 22.7, "1000 K": 24.1}, "isochoric_specific_heat_at_298_K_J_per_g_K": 0.548, "mean_on_site_force_constant_N_per_m": {"Mg": 170, "Zn": 144, "Ge": 578, "O": 267}, "rms_displacement_along_one_axis_at_298_K_Å": {"Mg": 0.075, "Zn": 0.087, "Ge": 0.065, "O": 0.08}, "rms_displacement_along_one_axis_at_0_K_Å": {"Mg": 0.05, "Zn": 0.044, "Ge": 0.035, "O": 0.054}, "rms_displacement_by_axis_at_298_K_Å": {"Mg": {"a": 0.079, "b": 0.076, "c": 0.072}, "Zn": {"a": 0.1, "b": 0.087, "c": 0.078}, "Ge": {"a": 0.065, "b": 0.068, "c": 0.066}, "O": {"a": 0.081, "b": 0.081, "c": 0.078}}}, "ground_state": {"method": "r²SCAN", "program": "dft", "energy_above_hull_meV_per_atom": 20, "magnetic_order": "none"}, "notes_on_the_results": {"notes": ["The zone's boundary is listed only where a wave doubles the cell. The softest mode there has 46% of its kinetic energy on Ge, 26% on Zn and 23% on O."]}, "run_times": {"this_property": ["r²SCAN single point (20 atoms, 96 k-points): 19 s on 4 vCPUs (AMD EPYC).", "r²SCAN single point, 138 runs: from 9 s (20 atoms, 96 k-points) to 29 s (40 atoms, 48 k-points) on 16 vCPUs (AMD EPYC), summing to 44 min.", "r²SCAN DFPT permittivity and Born charges with their ground state (20 atoms, 48 k-points, further k-points of its own for the field's response): 20 s on 16 vCPUs (AMD EPYC).", "phonopy, phonon spectrum and thermal properties from given force constants (20 atoms): 15 s on 4 vCPUs (Intel Xeon).", "phonopy, phonon density of states from given force constants (20 atoms): 5 s on 4 vCPUs (Intel Xeon).", "phonopy, phonon dispersion from given force constants (20 atoms): 2 s on 4 vCPUs (Intel Xeon).", "Together these used 12 vCPU-hours."]}}